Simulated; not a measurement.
{"formula": "PbBi6O12", "space_group": "R-3", "property": "relaxed structure and formation energy", "method": {"name": "r²SCAN", "program": "dft", "known_error": "On oxides and halides in our tests, it missed measured formation enthalpies by 0.07 eV per atom and volumes by 1% on average. Its competing phases and elements may have used any of our builds. Put on one zero, their energies agreed within 0.13 meV per atom in nine of ten, but about one magnetic run in fifty ended in another state."}, "notes": ["A learned potential took the relaxation's first steps, and DFT finished it. No distortion of lower symmetry was looked for, except any that an order of spins or orbitals brings, so the crystal may be unstable against one.", "The hull is built from a list of measured and predicted phases of these elements, in the same method. Most of those were relaxed by a learned potential and then loosely by DFT, which in a few left the potential's cell as it was.", "Without spin–orbit coupling, which lowers free atoms of Tl, Pb, Bi and Po, the cohesive energy is too high.", "The states at the Fermi level are averaged over about 0.1 eV.", "A label such as O1 counts that element's sites, in the structure's order.", "The formation energy is relative to fcc Pb, rhombohedral Bi and O₂ molecules.", "Our list of phases has no other structure of this formula, so none was compared.", "Without a U, r²SCAN can turn an insulating oxide or halide with moments into a metal.", "r²SCAN can give a metal moments that are too large, or that the real one lacks, and can choose the wrong order."], "caution": "Some of these results are doubtful; see the notes after them.", "structure": {"cell": {"a": 10.296, "c": 9.598}, "sites": [["Pb", "3a", 0, 0, 0], ["Bi", "18f", 0.0456, 0.247, 0.6604], ["O", "18f", 0.0374, 0.2064, 0.3837], ["O", "18f", 0.041, 0.1984, 0.8837]], "relaxed_in": "r²SCAN", "before_relaxation": {"source": "a calculated one from the Alexandria database", "space_group": "R-3", "cell": {"a": 10.375, "c": 9.659}, "sites": [["Pb", "3a", 0, 0, 0], ["Bi", "18f", 0.0453, 0.2524, 0.6544], ["O", "18f", 0.0372, 0.2137, 0.3905], ["O", "18f", 0.0392, 0.202, 0.8868]]}}, "values": {"formation_energy_eV_per_atom": -1.102, "energy_above_hull_meV_per_atom": 87, "cohesive_energy_eV_per_atom": 3.77, "band_gap_eV": 0.0, "states_at_fermi_level_per_eV_per_atom": 0.47, "unenhanced_sommerfeld_coefficient_mJ_per_K2_per_mol_of_atoms": 1.11, "density_g_per_cm3": 9.35, "volume_Å3_per_atom": 15.46, "magnetic_order": "ferromagnetic", "kind_of_order_is_decided_in_this_method": false, "net_moment_μB_per_formula_unit": 1.95, "formation_energy_with_spin_orbit_eV_per_atom": -0.936, "band_gap_with_spin_orbit_eV": 0.0, "states_at_fermi_level_with_spin_orbit_per_eV_per_atom": 0.5, "dimensions_of_bonding": 3, "is_polar": false, "nearest_neighbours_Å": {"Pb–O": 2.18, "Bi–O": 2.2}, "neighbours": {"Pb": "6 O at 2.18 Å [PbO₆ octahedron, angles 84 to 96°]", "Bi": "7 O (3 at 2.20 to 2.23 and 4 at 2.51 to 2.69 Å)", "O1": "4 Bi (2 at 2.21 to 2.23 and 2 at 2.51 to 2.68 Å, the nearest two 132° apart)", "O2": "1 Pb at 2.18 Å and 3 Bi (1 at 2.20, 1 at 2.60 and 1 at 2.69 Å)"}, "shortest_distances_of_other_pairs_Å": {"Bi–Bi": 3.81, "Pb–Bi": 3.83}, "lowest_mixture_of_other_formulas": [{"formula": "Bi4O7", "space_group": "P-1", "share_of_atoms": 0.579, "formation_energy_eV_per_atom": -1.197, "structure_is_from": "the Materials Project"}, {"formula": "Pb2Bi2O7", "space_group": "Fdd2", "share_of_atoms": 0.289, "formation_energy_eV_per_atom": -1.13, "structure_is_by_analogy": true}, {"formula": "Bi2O3", "space_group": "P2_1/c", "share_of_atoms": 0.132, "formation_energy_eV_per_atom": -1.284, "structure_is_from": "the Materials Project"}], "energy_above_that_mixture_meV_per_atom": 87}, "notes_on_the_results": {"notes": ["The values with spin–orbit coupling rest on a further run, with no atom moved and the spins started along c. All the others leave it out. In our tests on four compounds of Pb, formation energies lay 0.12 eV per atom below measured enthalpies on average without the coupling, and 0.03 below with it. The coupling's change in the states at the Fermi level is only rough, above all near a band's edge, since its tetrahedra aren't corrected for the bands' curvature.", "Through its 6 O, Pb shares edges with 6 Bi, and corners with 6 Bi. Through its 7 O, Bi shares edges with 1 Pb and 8 Bi, and corners with 1 Pb and 2 Bi.", "The relaxed crystal is itself among the listed phases, one from Alexandria.", "The magnetic order is undecided, since the lowest states are too close to rank with confidence.", "Its Fermi level lies about 0.3 eV below a gap of about 1.9 eV, with 2 holes between them for every 19 atoms.", "By the formula's charges, its Bi has a partly filled s shell, so in the real crystal those ions may split into two valences, and have no moments. In our tests the lowest forms of BaBiO₃, SrBiO₃ and BiO₂ had two Bi sites and no moments."]}, "run_times": {"relaxation_and_ground_state": ["The learned potential PET-MAD, first guess at the structure, which DFT may not use (19 atoms): 14 s on 4 vCPUs (Intel Xeon).", "r²SCAN single point, 13 runs: from 8 s (19 atoms, 100 k-points, spin-polarised, light settings) to 72 s (19 atoms, 81 k-points, spin-polarised, light settings) on 4 vCPUs, summing to 6.7 min.", "r²SCAN relaxation, 3 runs (19 atoms): from 22 s (162 k-points, 5 steps) to 2.1 min (162 k-points, spin-polarised, 7 steps) on 4 vCPUs (Intel Xeon), summing to 3.4 min.", "r²SCAN single point with band energies, 2 runs (19 atoms, 325 k-points, spin-polarised): 19 s (bands at 45 k-points) and 24 s (bands at 138 k-points) on 16 vCPUs (AMD EPYC).", "r²SCAN single point with band energies (19 atoms, 325 k-points, bands at 38 k-points, spin-polarised): 62 s on 4 vCPUs (Intel Xeon 6975P-C).", "r²SCAN single point with density of states (19 atoms, 81 k-points, 648-point k-mesh for the density of states, spin-polarised): 24 s on 16 vCPUs (AMD EPYC).", "r²SCAN+SOC single point with density of states (19 atoms, 81 k-points, 648-point k-mesh for the density of states): 2.7 min on 16 vCPUs (Intel Xeon 6975P-C).", "Together these used 1.8 vCPU-hours."]}}